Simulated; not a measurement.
{"formula": "Sm(SO4)(OH)", "space_group": "P2_1/c", "property": "infrared spectrum", "method": {"name": "r²SCAN, from the harmonic vibrations at Γ and the Born charges", "program": "our DFT code", "known_error": "In our tests of r²SCAN on 200 measured infrared and Raman lines of 41 crystals, half of the frequencies were within 1.6% and nine in ten within 7%, soft ones worst, but no intensity was compared with a measurement; none of those tests used our PAW files with 4f in the core."}, "notes": ["By symmetry, the optical modes are 24Ag + 24Bg, seen in Raman spectra alone; and 23Au + 22Bu, seen in infrared spectra alone.", "Only a few kinds of bond are examined in naming a mode's motion, so it may also stretch others.", "The lines are at their harmonic, transverse frequencies. Stability away from Γ wasn't calculated. Intensities are areas, averaged over directions and for a mole of the formula as it's written. A relative one has the largest as 100, and is null where symmetry forbids the line. Brackets give the direction of the field that is absorbed. Only the main shares of the kinetic energy are given.", "Harmonic stretches of bonds to H lie several per cent above the real ones.", "The remaining notes are on the crystal's structure and ground state.", "Sm is calculated as trivalent, with its 4f electrons held in the core, so their moment and levels are left out. Its PAW file is pslibrary's, regenerated with an added f projector that was set by agreement with VASP.", "Sm's empty 4f level may really lie below the conduction band, and narrow the gap.", "The gap in r²SCAN is usually too narrow, unless a real 4f level lies inside it."], "structure": {"cell": {"a": 4.442, "b": 12.347, "c": 6.966, "beta": 111.25}, "sites": [["Sm", "4e", 0.165, 0.0629, 0.302], ["H", "4e", 0.2113, 0.6542, 0.9774], ["S", "4e", 0.4087, 0.1466, 0.8891], ["O", "4e", 0.1978, 0.0686, 0.9498], ["O", "4e", 0.2318, 0.2483, 0.8228], ["O", "4e", 0.2357, 0.5837, 0.0429], ["O", "4e", 0.295, 0.6655, 0.4344], ["O", "4e", 0.4757, 0.0978, 0.7152]], "relaxed_in": "r²SCAN", "starting_structure": "a measured one from the Crystallography Open Database"}, "values": {"infrared_active_lines": 45, "strongest_line_cm-1": 1152, "its_intensity_km_per_mol": 869, "total_intensity_km_per_mol": 5484, "highest_polar_longitudinal_frequency_cm-1": 3683, "lines": [{"frequency_cm-1": 39, "symmetry": "Au (∥ b)", "relative_intensity": 0, "raman_active": false, "kinetic_energy": "Sm 61%, O 27%"}, {"frequency_cm-1": 71, "symmetry": "Au (∥ b)", "relative_intensity": 0, "raman_active": false, "kinetic_energy": "Sm 81%"}, {"frequency_cm-1": 94, "symmetry": "Ag", "relative_intensity": null, "raman_active": true, "kinetic_energy": "Sm 64%, O 26%"}, {"frequency_cm-1": 99, "symmetry": "Ag", "relative_intensity": null, "raman_active": true, "kinetic_energy": "Sm 76%, O 17%"}, {"frequency_cm-1": 103, "symmetry": "Bg", "relative_intensity": null, "raman_active": true, "kinetic_energy": "Sm 77%, O 17%"}, {"frequency_cm-1": 122, "symmetry": "Au (∥ b)", "relative_intensity": 0, "raman_active": false, "kinetic_energy": "O 74%, Sm 18%"}, {"frequency_cm-1": 123, "symmetry": "Bg", "relative_intensity": null, "raman_active": true, "kinetic_energy": "Sm 73%, O 21%"}, {"frequency_cm-1": 124, "symmetry": "Ag", "relative_intensity": null, "raman_active": true, "kinetic_energy": "O 63%, S 24%", "motion": "shifts SO₄ groups"}, {"frequency_cm-1": 125, "symmetry": "Bu (⊥ b)", "relative_intensity": 2, "raman_active": false, "kinetic_energy": "Sm 68%, O 29%"}, {"frequency_cm-1": 128, "symmetry": "Bg", "relative_intensity": null, "raman_active": true, "kinetic_energy": "O 58%, Sm 25%, S 16%", "motion": "shifts SO₄ groups"}, {"frequency_cm-1": 134, "symmetry": "Bg", "relative_intensity": null, "raman_active": true, "kinetic_energy": "O 51%, Sm 42%"}, {"frequency_cm-1": 136, "symmetry": "Ag", "relative_intensity": null, "raman_active": true, "kinetic_energy": "O 55%, Sm 28%, S 18%", "motion": "shifts SO₄ groups"}, {"frequency_cm-1": 136, "symmetry": "Bu (⊥ b)", "relative_intensity": 17, "raman_active": false, "kinetic_energy": "O 52%, Sm 35%"}, {"frequency_cm-1": 145, "symmetry": "Au (∥ b)", "relative_intensity": 0, "raman_active": false, "kinetic_energy": "O 77%, Sm 16%", "motion": "turns SO₄ groups"}, {"frequency_cm-1": 146, "symmetry": "Bg", "relative_intensity": null, "raman_active": true, "kinetic_energy": "O 83%, Sm 17%", "motion": "turns SO₄ groups"}, {"frequency_cm-1": 146, "symmetry": "Ag", "relative_intensity": null, "raman_active": true, "kinetic_energy": "O 90%", "motion": "turns SO₄ groups"}, {"frequency_cm-1": 151, "symmetry": "Bu (⊥ b)", "relative_intensity": 18, "raman_active": false, "kinetic_energy": "O 55%, Sm 33%", "motion": "stretches Sm–O"}, {"frequency_cm-1": 151, "symmetry": "Ag", "relative_intensity": null, "raman_active": true, "kinetic_energy": "Sm 63%, O 32%"}, {"frequency_cm-1": 155, "symmetry": "Bu (⊥ b)", "relative_intensity": 4, "raman_active": false, "kinetic_energy": "O 86%", "motion": "turns SO₄ groups"}, {"frequency_cm-1": 172, "symmetry": "Au (∥ b)", "relative_intensity": 2, "raman_active": false, "kinetic_energy": "O 82%", "motion": "turns SO₄ groups"}, {"frequency_cm-1": 173, "symmetry": "Bg", "relative_intensity": null, "raman_active": true, "kinetic_energy": "O 69%, Sm 28%", "motion": "turns SO₄ groups"}, {"frequency_cm-1": 180, "symmetry": "Au (∥ b)", "relative_intensity": 1, "raman_active": false, "kinetic_energy": "O 79%"}, {"frequency_cm-1": 183, "symmetry": "Bu (⊥ b)", "relative_intensity": 3, "raman_active": false, "kinetic_energy": "O 88%", "motion": "turns SO₄ groups"}, {"frequency_cm-1": 191, "symmetry": "Bg", "relative_intensity": null, "raman_active": true, "kinetic_energy": "O 77%"}, {"frequency_cm-1": 201, "symmetry": "Ag", "relative_intensity": null, "raman_active": true, "kinetic_energy": "O 77%, Sm 19%", "motion": "turns SO₄ groups"}, {"frequency_cm-1": 205, "symmetry": "Bu (⊥ b)", "relative_intensity": 3, "raman_active": false, "kinetic_energy": "O 70%, S 24%", "motion": "shifts SO₄ groups"}, {"frequency_cm-1": 209, "symmetry": "Au (∥ b)", "relative_intensity": 25, "raman_active": false, "kinetic_energy": "O 56%, Sm 31%"}, {"frequency_cm-1": 210, "symmetry": "Bg", "relative_intensity": null, "raman_active": true, "kinetic_energy": "O 73%, S 19%", "motion": "shifts SO₄ groups"}, {"frequency_cm-1": 214, "symmetry": "Ag", "relative_intensity": null, "raman_active": true, "kinetic_energy": "O 86%", "motion": "turns SO₄ groups"}, {"frequency_cm-1": 215, "symmetry": "Au (∥ b)", "relative_intensity": 0, "raman_active": false, "kinetic_energy": "O 82%", "motion": "stretches Sm–O"}, {"frequency_cm-1": 224, "symmetry": "Ag", "relative_intensity": null, "raman_active": true, "kinetic_energy": "O 69%, S 18%", "motion": "shifts SO₄ groups"}, {"frequency_cm-1": 226, "symmetry": "Bu (⊥ b)", "relative_intensity": 1, "raman_active": false, "kinetic_energy": "O 86%", "motion": "turns SO₄ groups"}, {"frequency_cm-1": 238, "symmetry": "Bg", "relative_intensity": null, "raman_active": true, "kinetic_energy": "O 63%, S 23%", "motion": "shifts SO₄ groups"}, {"frequency_cm-1": 295, "symmetry": "Ag", "relative_intensity": null, "raman_active": true, "kinetic_energy": "O 92%", "motion": "shifts OH groups"}, {"frequency_cm-1": 297, "symmetry": "Au (∥ b)", "relative_intensity": 0, "raman_active": false, "kinetic_energy": "O 91%", "motion": "shifts OH groups"}, {"frequency_cm-1": 298, "symmetry": "Bg", "relative_intensity": null, "raman_active": true, "kinetic_energy": "O 89%", "motion": "shifts OH groups"}, {"frequency_cm-1": 299, "symmetry": "Bu (⊥ b)", "relative_intensity": 16, "raman_active": false, "kinetic_energy": "O 91%", "motion": "shifts OH groups"}, {"frequency_cm-1": 355, "symmetry": "Au (∥ b)", "relative_intensity": 9, "raman_active": false, "kinetic_energy": "O 88%", "motion": "shifts OH groups"}, {"frequency_cm-1": 357, "symmetry": "Bg", "relative_intensity": null, "raman_active": true, "kinetic_energy": "O 92%", "motion": "shifts OH groups"}, {"frequency_cm-1": 359, "symmetry": "Ag", "relative_intensity": null, "raman_active": true, "kinetic_energy": "O 91%", "motion": "shifts OH groups"}, {"frequency_cm-1": 366, "symmetry": "Bu (⊥ b)", "relative_intensity": 8, "raman_active": false, "kinetic_energy": "O 86%", "motion": "shifts OH groups"}, {"frequency_cm-1": 379, "symmetry": "Au (∥ b)", "relative_intensity": 2, "raman_active": false, "kinetic_energy": "O 87%", "motion": "shifts OH groups"}, {"frequency_cm-1": 383, "symmetry": "Bu (⊥ b)", "relative_intensity": 7, "raman_active": false, "kinetic_energy": "O 85%", "motion": "shifts OH groups"}, {"frequency_cm-1": 398, "symmetry": "Bg", "relative_intensity": null, "raman_active": true, "kinetic_energy": "O 93%", "motion": "shifts OH groups"}, {"frequency_cm-1": 398, "symmetry": "Ag", "relative_intensity": null, "raman_active": true, "kinetic_energy": "O 92%", "motion": "shifts OH groups"}, {"frequency_cm-1": 454, "symmetry": "Ag", "relative_intensity": null, "raman_active": true, "kinetic_energy": "O 99%", "motion": "bends SO₄ groups"}, {"frequency_cm-1": 455, "symmetry": "Bg", "relative_intensity": null, "raman_active": true, "kinetic_energy": "O 99%", "motion": "bends SO₄ groups"}, {"frequency_cm-1": 458, "symmetry": "Au (∥ b)", "relative_intensity": 0, "raman_active": false, "kinetic_energy": "O 99%", "motion": "bends SO₄ groups"}, {"frequency_cm-1": 459, "symmetry": "Bu (⊥ b)", "relative_intensity": 0, "raman_active": false, "kinetic_energy": "O 99%", "motion": "bends SO₄ groups"}, {"frequency_cm-1": 468, "symmetry": "Ag", "relative_intensity": null, "raman_active": true, "kinetic_energy": "O 99%", "motion": "bends SO₄ groups"}, {"frequency_cm-1": 481, "symmetry": "Bg", "relative_intensity": null, "raman_active": true, "kinetic_energy": "O 99%", "motion": "bends SO₄ groups"}, {"frequency_cm-1": 484, "symmetry": "Bu (⊥ b)", "relative_intensity": 0, "raman_active": false, "kinetic_energy": "O 96%", "motion": "bends SO₄ groups"}, {"frequency_cm-1": 500, "symmetry": "Au (∥ b)", "relative_intensity": 0, "raman_active": false, "kinetic_energy": "O 99%", "motion": "bends SO₄ groups"}, {"frequency_cm-1": 592, "symmetry": "Bu (⊥ b)", "relative_intensity": 8, "raman_active": false, "kinetic_energy": "O 71%, S 27%", "motion": "bends SO₄ groups"}, {"frequency_cm-1": 592, "symmetry": "Ag", "relative_intensity": null, "raman_active": true, "kinetic_energy": "O 69%, S 29%", "motion": "bends SO₄ groups"}, {"frequency_cm-1": 597, "symmetry": "Au (∥ b)", "relative_intensity": 2, "raman_active": false, "kinetic_energy": "O 72%, S 27%", "motion": "bends SO₄ groups"}, {"frequency_cm-1": 598, "symmetry": "Bg", "relative_intensity": null, "raman_active": true, "kinetic_energy": "O 70%, S 30%", "motion": "bends SO₄ groups"}, {"frequency_cm-1": 605, "symmetry": "Au (∥ b)", "relative_intensity": 8, "raman_active": false, "kinetic_energy": "O 69%, S 29%", "motion": "bends SO₄ groups"}, {"frequency_cm-1": 617, "symmetry": "Bu (⊥ b)", "relative_intensity": 12, "raman_active": false, "kinetic_energy": "O 75%, S 24%", "motion": "bends SO₄ groups"}, {"frequency_cm-1": 619, "symmetry": "Ag", "relative_intensity": null, "raman_active": true, "kinetic_energy": "O 71%, S 24%", "motion": "bends SO₄ groups"}, {"frequency_cm-1": 627, "symmetry": "Bu (⊥ b)", "relative_intensity": 10, "raman_active": false, "kinetic_energy": "O 74%, S 21%", "motion": "bends SO₄ groups"}, {"frequency_cm-1": 627, "symmetry": "Bg", "relative_intensity": null, "raman_active": true, "kinetic_energy": "O 78%, S 21%", "motion": "bends SO₄ groups"}, {"frequency_cm-1": 627, "symmetry": "Ag", "relative_intensity": null, "raman_active": true, "kinetic_energy": "O 76%, S 22%", "motion": "bends SO₄ groups"}, {"frequency_cm-1": 636, "symmetry": "Bg", "relative_intensity": null, "raman_active": true, "kinetic_energy": "O 77%, S 21%", "motion": "bends SO₄ groups"}, {"frequency_cm-1": 636, "symmetry": "Au (∥ b)", "relative_intensity": 2, "raman_active": false, "kinetic_energy": "O 78%, S 21%", "motion": "bends SO₄ groups"}, {"frequency_cm-1": 755, "symmetry": "Bu (⊥ b)", "relative_intensity": 23, "raman_active": false, "kinetic_energy": "H 85%", "motion": "turns OH groups"}, {"frequency_cm-1": 761, "symmetry": "Ag", "relative_intensity": null, "raman_active": true, "kinetic_energy": "H 84%, O 15%", "motion": "turns OH groups"}, {"frequency_cm-1": 775, "symmetry": "Au (∥ b)", "relative_intensity": 9, "raman_active": false, "kinetic_energy": "H 88%", "motion": "turns OH groups"}, {"frequency_cm-1": 787, "symmetry": "Bg", "relative_intensity": null, "raman_active": true, "kinetic_energy": "H 90%", "motion": "turns OH groups"}, {"frequency_cm-1": 862, "symmetry": "Bu (⊥ b)", "relative_intensity": 40, "raman_active": false, "kinetic_energy": "H 92%", "motion": "turns OH groups"}, {"frequency_cm-1": 863, "symmetry": "Au (∥ b)", "relative_intensity": 1, "raman_active": false, "kinetic_energy": "H 92%", "motion": "turns OH groups"}, {"frequency_cm-1": 865, "symmetry": "Ag", "relative_intensity": null, "raman_active": true, "kinetic_energy": "H 94%", "motion": "turns OH groups"}, {"frequency_cm-1": 868, "symmetry": "Bg", "relative_intensity": null, "raman_active": true, "kinetic_energy": "H 94%", "motion": "turns OH groups"}, {"frequency_cm-1": 977, "symmetry": "Au (∥ b)", "relative_intensity": 25, "raman_active": false, "kinetic_energy": "O 75%, S 23%", "motion": "stretches S–O"}, {"frequency_cm-1": 992, "symmetry": "Bg", "relative_intensity": null, "raman_active": true, "kinetic_energy": "O 83%, S 16%", "motion": "stretches S–O"}, {"frequency_cm-1": 995, "symmetry": "Bu (⊥ b)", "relative_intensity": 36, "raman_active": false, "kinetic_energy": "O 78%, S 21%", "motion": "stretches S–O"}, {"frequency_cm-1": 997, "symmetry": "Ag", "relative_intensity": null, "raman_active": true, "kinetic_energy": "O 81%, S 19%", "motion": "stretches S–O"}, {"frequency_cm-1": 1063, "symmetry": "Au (∥ b)", "relative_intensity": 9, "raman_active": false, "kinetic_energy": "O 78%, S 21%", "motion": "stretches S–O"}, {"frequency_cm-1": 1068, "symmetry": "Bu (⊥ b)", "relative_intensity": 58, "raman_active": false, "kinetic_energy": "O 75%, S 24%", "motion": "stretches S–O"}, {"frequency_cm-1": 1071, "symmetry": "Bg", "relative_intensity": null, "raman_active": true, "kinetic_energy": "O 73%, S 26%", "motion": "stretches S–O"}, {"frequency_cm-1": 1072, "symmetry": "Ag", "relative_intensity": null, "raman_active": true, "kinetic_energy": "O 74%, S 26%", "motion": "stretches S–O"}, {"frequency_cm-1": 1152, "symmetry": "Au (∥ b)", "relative_intensity": 100, "raman_active": false, "kinetic_energy": "O 58%, S 41%", "motion": "stretches S–O antisymmetrically"}, {"frequency_cm-1": 1160, "symmetry": "Ag", "relative_intensity": null, "raman_active": true, "kinetic_energy": "O 58%, S 41%", "motion": "stretches S–O antisymmetrically"}, {"frequency_cm-1": 1162, "symmetry": "Bu (⊥ b)", "relative_intensity": 44, "raman_active": false, "kinetic_energy": "O 57%, S 43%", "motion": "stretches S–O antisymmetrically"}, {"frequency_cm-1": 1180, "symmetry": "Ag", "relative_intensity": null, "raman_active": true, "kinetic_energy": "O 57%, S 42%", "motion": "stretches S–O antisymmetrically"}, {"frequency_cm-1": 1191, "symmetry": "Bg", "relative_intensity": null, "raman_active": true, "kinetic_energy": "O 57%, S 43%", "motion": "stretches S–O antisymmetrically"}, {"frequency_cm-1": 1191, "symmetry": "Bu (⊥ b)", "relative_intensity": 76, "raman_active": false, "kinetic_energy": "O 58%, S 41%", "motion": "stretches S–O antisymmetrically"}, {"frequency_cm-1": 1220, "symmetry": "Au (∥ b)", "relative_intensity": 15, "raman_active": false, "kinetic_energy": "O 58%, S 42%", "motion": "stretches S–O antisymmetrically"}, {"frequency_cm-1": 1261, "symmetry": "Bg", "relative_intensity": null, "raman_active": true, "kinetic_energy": "O 58%, S 41%", "motion": "stretches S–O antisymmetrically"}, {"frequency_cm-1": 3676, "symmetry": "Au (∥ b)", "relative_intensity": 32, "raman_active": false, "kinetic_energy": "H 94%", "motion": "stretches O–H"}, {"frequency_cm-1": 3676, "symmetry": "Bu (⊥ b)", "relative_intensity": 3, "raman_active": false, "kinetic_energy": "H 94%", "motion": "stretches O–H"}, {"frequency_cm-1": 3677, "symmetry": "Ag", "relative_intensity": null, "raman_active": true, "kinetic_energy": "H 94%", "motion": "stretches O–H"}, {"frequency_cm-1": 3683, "symmetry": "Bg", "relative_intensity": null, "raman_active": true, "kinetic_energy": "H 94%", "motion": "stretches O–H"}]}, "ground_state": {"method": "r²SCAN", "program": "our DFT code", "energy_above_hull_meV_per_atom": 0, "magnetic_order_without_4f_moments": "none"}, "notes_on_the_results": {"notes": ["The Born charges, as means over directions and each element's atoms, are 4.03 for Sm, 0.43 for H, 3.98 for S and −1.69 for O. A line's dipole needn't follow from the mean Born charges, since their principal values run from −3.26 to −0.94 for O."]}, "run_times": {"this_property": ["Our DFT code, r²SCAN DFPT Γ-point phonons, permittivity and Born charges with their ground state (32 atoms, 30 k-points): 18 min on 16 vCPUs (Intel Xeon)."]}}